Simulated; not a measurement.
{"step": "SiHCH3* → SiCH3* + H*", "face": "C54-TiSi₂(131)", "about": "Part of a network of reactions for the thermal atomic layer deposition of TiSi2 on itself. The slab was cut from the crystal at rev-vdW-DF2's lattice (a = 4.805, b = 8.267, c = 8.541 Å), and is 7.5 Å thick, with its lowest 50% of atoms held and Si and Ti outermost. In rev-vdW-DF2 its surface energy is 10% above that of the lowest face that was tried, (111), at chemical potentials midway between those of the film's equilibria with its two neighbouring solids. In rev-vdW-DF2's tests of this slab with Cl, CO and an adatom, a finer k-mesh than the energies' moved an energy of adsorption by up to 0.01 eV (0.8%), a wider cell (where the site was the same) by 0.008 eV (0.5%), and more held layers by 0.01 eV (0.7%), where the percentages are of those energies' mean size. By rev-vdW-DF2's static energies this ending would take up more Si even at the film's Si-poor limit, so a lone fragment here binds to a face that would probably be partly covered. The film is taken to be this form of the crystal, though it may grow in another, or be amorphous.", "method": "Plane-wave PAW DFT in our DFT code. rev-vdW-DF2 made the structures and vibrations, from starts that learned potentials proposed, and r²SCAN+rVV10, optB88-vdW and RPBE are single points on those structures. optB88-vdW is close kin to rev-vdW-DF2, so their agreement shows little, and RPBE has no dispersion, so it binds large fragments too weakly. A star marks what is adsorbed. Each fragment is alone in its cell on a clean face, where a film that grows is crowded and rough. Energies are electronic, with no zero-point energy unless they say so. The slab is Ti24Si48, with its lowest 36 atoms held, in a cell of 1.11 nm² by 25 Å, with a dipole correction. Its k-mesh is 2×2 shifted for structures and 3×3 shifted for energies, which are extrapolated from a Gaussian smearing of 0.2 eV. Each energy had a search for lower electronic states. rev-vdW-DF2's also tested for a magnet, and the other methods have spin only where it found one. Wavenumbers are with the slab held still, so by the reduced mass the stretch of a bond to one of its atoms is too low, by up to about half where that atom is much the lighter. Reactants and products are each at their lowest found, and apart, from runs that aren't among those timed here. Atoms count as bonded within 1.22 times the sum of their covalent radii plus 0.1 Å, and hollows of different stacking aren't told apart.", "search": "The learned potential PET-MAD began 18 scans and 40 guesses with the bonds half made, and refined the lowest, which it also tried at 24 other places. Another learned potential climbed from 32 copies of the lowest tops. DFT tried 3 of the lowest paths, and a lower one may exist. Moves between sites and conformers are taken to be faster than the step. One calculator jumped between all these structures, which is the likely cause of any warning on its trajectory's energy.", "known_errors": ["Against 15 barriers of small molecules on Ru, Rh, Ir and NiAl, derived from measurements (three are those of functionals that match molecular beams, one of them RPBE), the mean absolute error was 0.41 eV (46% of the mean size) in rev-vdW-DF2, 0.50 (55%) in r²SCAN+rVV10, 0.35 (39%) in optB88-vdW and 0.16 (18%) in RPBE. On average rev-vdW-DF2 put the 7 from the gas 0.56 eV (77%) too low, the 5 splittings on the surface 0.29 eV (31%) too low and the 3 recombinations 0.28 eV (22%) too high. In rev-vdW-DF2, 29 differences between them of over 0.2 eV (0.87 on average) were 58% off, and 86% had the right sign. So rev-vdW-DF2 missed our pass mark (0.2 eV and 25%, with differences under 50% off and 85% right in sign). RPBE met it. Trends between faces are barely tested. No measured case had a halogen, a precursor or a large ligand, or was on Mo or a silicide.", "A random 162 steps were searched again on PET-MAD alone, about three times as hard and from another seed. In rev-vdW-DF2 its top was over 0.1 eV lower (about 14% of a typical barrier) in 24, and that much higher in 11. Only 10 of the lower ones were converged saddles that lead to the products, and those were at most 0.5 eV lower.", "As a test of the program alone, VASP made r²SCAN+rVV10 single points on the same structures for 1099 steps of smaller fragments without spin. Its barriers differed from our DFT code's by a mean 0.004 eV (0.6% of their mean size), and by at most 0.03."], "outcome": "The top is a saddle that was converged on DFT's forces, with a negative curvature along its mode. DFT relaxations from its two sides gave the structures before and after it. Those could stop at 0.05 eV/Å, so either may be a shelf and no true minimum.", "top_above_the_reactants_eV": {"rev-vdW-DF2": 0.32, "r²SCAN+rVV10": 0.37, "optB88-vdW": 0.36, "RPBE": 0.33, "range": "0.05 eV, 14% of their mean size (0.05 eV without RPBE)"}, "reaction_energy_eV": {"rev-vdW-DF2": 0.08, "r²SCAN+rVV10": 0.11, "optB88-vdW": 0.09, "RPBE": 0.09, "range": "0.03 eV, of values near zero (0.03 eV without RPBE)", "signs": "agree"}, "rates": {"about": "By transition-state theory, at kT/h over the highest in free energy of the top and the two sides, with no tunnelling, diffusion or count of equivalent paths. Where two fragments meet, a constant is per site, and is to be multiplied by both coverages. The adsorbate's atoms vibrate harmonically on a rigid slab, with imaginary modes and those under 50 cm⁻¹ raised to that, which understates the entropy of what is loosely bound.", "°C": [200, 300, 400], "forward": {"rev-vdW-DF2_zero_point_change_to_the_top_eV": -0.07, "rev-vdW-DF2_prefactor_over_the_top_at_300_°C_per_s": "1.3e+13", "log10_rate_constant_per_s": {"rev-vdW-DF2": [10.4, 10.9, 11.3], "r²SCAN+rVV10": [9.9, 10.5, 11.0], "optB88-vdW": [10.0, 10.6, 11.0], "RPBE": [10.3, 10.9, 11.3], "range": [0.5, 0.4, 0.3], "range_without_RPBE": [0.5, 0.4, 0.3]}}, "backward": {"rev-vdW-DF2_zero_point_change_to_the_top_eV": -0.05, "rev-vdW-DF2_prefactor_over_the_top_at_300_°C_per_s": "6.7e+12", "log10_rate_constant_per_s": {"rev-vdW-DF2": [10.6, 11.1, 11.4], "r²SCAN+rVV10": [10.5, 11.0, 11.3], "optB88-vdW": [10.4, 10.9, 11.2], "RPBE": [10.7, 11.1, 11.4], "range": [0.3, 0.2, 0.2], "range_without_RPBE": [0.2, 0.2, 0.2]}}}, "in_rev-vdW-DF2": {"apart": {"SiHCH3*": "Si to 3 Si and 2 Ti; H to 1 Ti", "SiCH3*": "Si to 3 Si and 2 Ti", "H*": "H to 2 Ti"}, "along_the_path": {"before": {"eV_against_the_top_on_the_structures_mesh": -0.33, "parting_Si5–H6_Å": 1.68, "bonded": "Si to 3 Si and 2 Ti; H to 1 Ti"}, "top": {"eV_against_the_top_on_the_structures_mesh": 0.0, "parting_Si5–H6_Å": 2.17, "bonded": "Si to 3 Si and 2 Ti; H to 1 Ti"}, "after": {"eV_against_the_top_on_the_structures_mesh": -0.23, "parting_Si5–H6_Å": 2.83, "bonded": "Si to 3 Si and 2 Ti; H to 2 Ti"}}, "at_the_top": {"bonds_to_the_slab_Å": {"Si5–Si(s)": [2.36, 2.39, 2.57], "Si5–Ti(s)": [2.72, 2.87], "H6–Ti(s)": [1.83]}, "own_bonds_Å": {"C1–H2": 1.1, "C1–H3": 1.1, "C1–H4": 1.1, "C1–Si5": 1.9}, "bader_charge_e": -0.52, "bader_charges_e": {"C1": -0.7, "H2": 0.03, "H3": 0.03, "H4": 0.03, "Si5": 0.55, "H6": -0.45}, "work_function_eV": {"clean": 4.38, "with_it": 4.21}, "d_band_centre_of_the_bonded_atoms_when_clean_eV": 0.95, "largest_move_of_a_slab_atom_Å": 0.23, "wavenumbers_cm-1": "582i 78 96 117 193 242 277 550 673 745 757 1216 1349 1396 1401 2943 3024 3031", "structure_Å": "C1 0.00 0.00 2.95; H2 -1.07 -0.02 3.20; H3 0.46 -0.96 3.23; H4 0.48 0.80 3.52; Si5 0.24 0.29 1.09; H6 2.34 -0.25 1.18; Si(s) 1.10 -0.89 -0.80; Si(s) -1.74 0.41 -0.54; Si(s) -0.04 2.38 0.03; Ti(s) 2.58 1.08 -0.05; Ti(s) -1.05 -1.99 -0.10"}}, "run_times": ["a search for a fragment's poses with the learned potential PET-MAD (78 atoms): 210 s on 16 vCPUs (AMD EPYC).", "a search for a step's saddles with the learned potential PET-MAD (78 atoms): 1,120 s on 16 vCPUs (AMD EPYC).", "rev-vdW-DF2 search for a saddle and its ends in our DFT code, with the learned potential PET-MAD choosing the steps, 2 runs (78 atoms): 426 to 1,306 s each on 16 vCPUs (Intel Xeon).", "rev-vdW-DF2 relaxation of a slab in our DFT code (72 atoms): 31 s on 16 vCPUs (AMD EPYC).", "rev-vdW-DF2 single point on a slab in our DFT code, with a search for lower electronic states, 3 runs (72 to 78 atoms): 14 to 555 s each on 16 vCPUs (AMD EPYC).", "r²SCAN+rVV10 single point on a slab in our DFT code, with a search for lower electronic states, 2 runs (72 to 78 atoms): 104 to 141 s each on 16 vCPUs (AMD EPYC).", "optB88-vdW single point on a slab in our DFT code, with a search for lower electronic states, 2 runs (72 to 78 atoms): 31 to 47 s each on 16 vCPUs (AMD EPYC, Intel Xeon).", "RPBE single point on a slab in our DFT code, with a search for lower electronic states, 2 runs (72 to 78 atoms): 37 to 40 s each on 16 vCPUs (AMD EPYC, Intel Xeon).", "searches for saddles and their ends with a learned potential, and not DFT (78 atoms): 14 s on one shared H100.", "rev-vdW-DF2 force constants of an adsorbate by finite differences in our DFT code (78 atoms): 300 s on 16 vCPUs (AMD EPYC)."]}